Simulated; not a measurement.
{"formula": "AgPaSe3", "space_group": "C2/m", "property": "orbital make-up of the electronic states", "method": {"name": "r²SCAN+rVV10, with Löwdin's projections of the states", "program": "our DFT code", "known_error": "In our tests on 61 crystals, our DFT code and VASP agreed within 0.05 eV on a centre and 1 point on a share nine times in ten, but another choice of orbitals often changes a share by 10 to 60% of itself, and typically moves a centre by 0.1 eV, or by 0.3 for an early metal's d and 0.7 for a metal's p."}, "notes": ["Our DFT code projects the states on free atoms' orbitals, made orthogonal by Löwdin's method, and our own script averages over energy, so counts and shares are approximate.", "A shell's centre is the mean energy of the middle 80% of its filled states, over all its element's atoms, and its marks are the means around their 10% and 90% points. Its count includes its share of the bonds, so a formally empty shell has one too.", "Energies are from the valence-band top, and states are counted down to −12 eV, or −17 for Pa 6d and Se 4p. A shell may have gaps between its marks, so its centre is a mean and needn't be a level. Weight in a distant band can pull a mark far out, and the centre too.", "In reality the 5f states of Pa are much changed by spin–orbit coupling and by correlation, which are left out, so their figures are only a rough guide.", "The shares of the highest filled and the lowest empty state are means over any states that are degenerate with them. Those within 0.3 eV can differ, since a flatter band nearby can outweigh that state.", "The rest of the states lies in shells that aren't named, such as most elements' outer s, or in no orbital, as between the atoms. Most metals' empty p shells aren't projected on, so their neighbours' counts and shares take in part of that weight.", "The d shell of Pa is wide enough to take in part of the neighbours' states, so its weight in the filled states can be too high.", "These states are calculated without spin–orbit coupling, which would split Se 4p.", "The remaining notes are on the crystal's structure and ground state.", "Few compounds of Pa have been made, so a missing competing phase is likelier than usual.", "r²SCAN+rVV10 puts Cu's and Ag's filled d levels too high, so such a compound's gap is typically 0.6 to 1.1 eV too narrow, and can close.", "With spin–orbit coupling a gap in r²SCAN+rVV10 is usually too narrow, so it needn't be nearer the real one than the gap without."], "structure": {"cell": {"a": 7.198, "b": 12.333, "c": 6.592, "beta": 113.81}, "sites": [["Ag", "4g", 0, 0.1747, 0], ["Pa", "4h", 0, 0.3335, 0.5], ["Se", "4i", 0.2673, 0, 0.2381], ["Se", "8j", 0.2452, 0.3322, 0.2643]], "relaxed_in": "r²SCAN+rVV10", "starting_structure": "a calculated one from the Alexandria database"}, "values": {"filled_shells": {"Ag 4d": {"electrons_per_atom": 9.8, "centre_eV": -3.56, "lower_mark_eV": -4.3, "upper_mark_eV": -1.8}, "Pa 6d": {"electrons_per_atom": 2.8, "centre_eV": null, "lower_mark_eV": null, "upper_mark_eV": -1.4}, "Pa 5f": {"electrons_per_atom": 1.7, "centre_eV": -1.33, "lower_mark_eV": -3.0, "upper_mark_eV": -0.4}, "Se 4p": {"electrons_per_atom": 4.4, "centre_eV": -2.37, "lower_mark_eV": -4.3, "upper_mark_eV": -0.7}}, "shares_within_0.3_eV_of_the_valence_band_top_percent": {"Se 4p": 62, "Ag 4d": 16, "Pa 5f": 14, "Pa 6d": 4, "the rest": 4}, "shares_within_0.3_eV_of_the_conduction_band_bottom_percent": {"Pa 5f": 93, "Pa 6d": 3, "Se 4p": 2, "the rest": 2}, "shares_of_the_highest_filled_state_percent": {"Se 4p": 71, "Ag 4d": 18, "Pa 5f": 5, "Pa 6d": 3, "the rest": 4}, "shares_of_the_lowest_empty_state_percent": {"Pa 5f": 96, "Se 4p": 1, "Pa 6d": 1, "the rest": 2}}, "ground_state": {"method": "r²SCAN+rVV10", "program": "our DFT code", "energy_above_hull_meV_per_atom": 36, "magnetic_order": "none"}, "notes_on_the_results": {"notes": ["Part of Pa 6d lies far down, among the s bands, which pull its lower mark down to −12.5 eV, and can pull its centre too, which comes out at −4.25 eV, so neither is given as a value.", "The remaining notes are on the crystal's structure and ground state.", "The crystal lies 36 meV per atom above another structure of this formula, one from our own calculations in space group Cmcm."]}, "run_times": {"this_property": ["Our DFT code, r²SCAN+rVV10 single point with density of states (10 atoms, 100 k-points, 900-point k-mesh for the density of states): 41 s on 16 vCPUs (Intel Xeon)."]}}